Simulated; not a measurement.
{"formula": "ScTiN2", "space_group": "R-3m", "property": "phonon spectrum", "method": {"name": "harmonic phonons by finite displacements in r²SCAN", "program": "The DFT code for the forces and phonopy 4.13 for the interpolation, with our own scripts for the force constants and sums", "known_error": "In our tests on crystals that r²SCAN makes metals without moments, the entropy at 298 K was typically 2% from the measured one and at worst 13% too low (13 crystals), the highest optical frequency at Γ, without any longitudinal shift, typically 4% and at worst 14% (14), and the zone's boundary wasn't tested."}, "notes": ["The force constants are from frozen waves at 8 distinct wavevectors, on a superlattice that is at least 12 Å across.", "The electrons are smeared by 0.15 eV, which weakens any anomaly that comes from the Fermi surface.", "The sums over the modes are given whether or not the crystal survives to each temperature, and leave out anharmonicity, thermal expansion and the electrons' part.", "The k-points can move a metal's low modes far: in our tests a denser mesh raised one by half in one metal, and made a large imaginary one real in another.", "An instability that the Fermi surface causes between the calculated wavevectors could be missed, as could a weak one to a uniform strain.", "The Debye temperature is that of a Debye spectrum with the same mean frequency, and can lie far from the usual one, which rests on the sound waves.", "The dispersion's lines are in the reciprocal axes of the conventional cell, and run from Γ up to the wave that doubles the primitive cell. A point with * is interpolated, which is least sure for the lowest branches, and can make a real mode imaginary.", "Wavevectors q are in the reciprocal axes of the conventional cell."], "structure": {"cell": {"a": 3.068, "c": 15.154}, "sites": [["Sc", "3a", 0, 0, 0], ["Ti", "3b", 0, 0, 0.5], ["N", "6c", 0, 0, 0.2454]], "relaxed_in": "r²SCAN", "starting_structure": "a calculated one, made by putting other elements into a structure from the Materials Project or the Crystallography Open Database and relaxing it with the learned potential PET-OMat"}, "values": {"has_imaginary_modes": false, "highest_frequency_cm-1": 638, "optical_frequencies_at_gamma_cm-1": [222, 222, 419, 494, 494, 506, 506, 522, 638], "frequencies_at_zone_boundary_cm-1": {"q = (0, 0, 3/2)": [161, 161, 184, 184, 289, 292, 477, 477, 502, 502, 550, 556], "q = (0, 1/2, 1)": [211, 212, 284, 284, 336, 432, 506, 506, 509, 514, 539, 625], "q = (1/2, 0, 1/2)": [233, 253, 266, 272, 345, 389, 504, 507, 508, 528, 566, 572]}, "dispersion_cm-1": {"(ζ, 0, 0)": {"ζ = 0": [0, 0, 0, 222, 222, 419, 494, 494, 506, 506, 522, 638], "ζ = 3/8*": [199, 214, 266, 310, 320, 370, 494, 497, 513, 540, 547, 567], "ζ = 3/4": [188, 199, 213, 240, 284, 349, 482, 486, 497, 503, 521, 581], "ζ = 9/8*": [133, 143, 204, 225, 242, 352, 474, 487, 501, 501, 529, 582], "ζ = 3/2": [211, 212, 284, 284, 336, 432, 506, 506, 509, 514, 539, 625]}, "(ζ, ζ, 0)": {"ζ = 0": [0, 0, 0, 222, 222, 419, 494, 494, 506, 506, 522, 638], "ζ = 1/6*": [159, 186, 254, 260, 320, 352, 484, 491, 515, 530, 531, 571], "ζ = 1/4": [176, 258, 286, 288, 317, 364, 491, 499, 528, 534, 539, 572], "ζ = 1/3*": [214, 254, 254, 312, 350, 362, 513, 515, 519, 538, 552, 564], "ζ = 1/2": [211, 212, 284, 284, 336, 432, 506, 506, 509, 514, 539, 625]}, "(0, 0, ζ)": {"ζ = 0": [0, 0, 0, 222, 222, 419, 494, 494, 506, 506, 522, 638], "ζ = 3/8*": [50, 50, 76, 220, 220, 411, 491, 491, 506, 506, 523, 630], "ζ = 3/4*": [97, 97, 152, 213, 213, 385, 484, 484, 505, 505, 526, 608], "ζ = 9/8*": [137, 137, 199, 199, 225, 344, 479, 479, 503, 503, 535, 579], "ζ = 3/2": [161, 161, 184, 184, 289, 292, 477, 477, 502, 502, 550, 556]}}, "density_of_states": {"bin_width_cm-1": 40, "percent_of_modes": [0, 0, 1, 2, 6, 10, 11, 8, 7, 5, 1, 1, 27, 13, 7, 1]}, "mean_frequency_cm-1": 395, "mean_frequency_by_element_cm-1": {"Sc": 297, "Ti": 258, "N": 513}, "debye_temperature_of_the_mean_frequency_K": 758, "widest_gap_cm-1": 40, "branch_groups": [{"branches": 6, "range_cm-1": [0, 432], "kinetic_energy_percent": {"Ti": 48, "Sc": 48}}, {"branches": 6, "range_cm-1": [472, 638], "kinetic_energy_percent": {"N": 96}}], "zero_point_energy_meV_per_atom": 73.5, "vibrational_free_energy_meV_per_atom": {"50 K": 73, "100 K": 73, "200 K": 68, "298 K": 56, "600 K": -14, "1000 K": -162}, "vibrational_entropy_J_per_K_mol_atoms": {"50 K": 0.2, "100 K": 1.9, "200 K": 8.1, "298 K": 14.5, "600 K": 29.2, "1000 K": 41.3}, "isochoric_heat_capacity_J_per_K_mol_atoms": {"50 K": 0.8, "100 K": 4.9, "200 K": 13.5, "298 K": 18.3, "600 K": 23.0, "1000 K": 24.2}, "isochoric_specific_heat_at_298_K_J_per_g_K": 0.607, "mean_on_site_force_constant_N_per_m": {"Sc": 251, "Ti": 205, "N": 221}, "rms_displacement_along_one_axis_at_298_K_Å": {"Sc": 0.053, "Ti": 0.058, "N": 0.058}, "rms_displacement_along_one_axis_at_0_K_Å": {"Sc": 0.037, "Ti": 0.039, "N": 0.05}, "rms_displacement_by_axis_at_298_K_Å": {"Sc": {"c": 0.056, "perpendicular to c": 0.052}, "Ti": {"c": 0.053, "perpendicular to c": 0.06}, "N": {"c": 0.058, "perpendicular to c": 0.059}}}, "ground_state": {"method": "r²SCAN", "program": "dft", "energy_above_hull_meV_per_atom": 0, "magnetic_order": "none"}, "notes_on_the_results": {"notes": ["The zone's boundary is listed only where a wave doubles the cell. The softest mode there has 91% of its kinetic energy on Ti, and moves the atoms mostly perpendicular to c. Ti moves furthest."]}, "run_times": {"this_property": ["r²SCAN single point (4 atoms, 4,000 k-points): 21 s on 4 vCPUs (Intel Xeon).", "r²SCAN single point, 33 runs: from 13 s (4 atoms, 4,000 k-points) to 2.7 min (16 atoms, 1,000 k-points) on 16 vCPUs, summing to 28 min.", "phonopy, phonon spectrum and thermal properties from given force constants (4 atoms): 2 s on 4 vCPUs (AMD EPYC).", "phonopy, phonon density of states from given force constants (4 atoms): 2 s on 4 vCPUs (AMD EPYC).", "phonopy, phonon dispersion from given force constants (4 atoms): 2 s on 4 vCPUs (AMD EPYC).", "Together these used 7.4 vCPU-hours."]}}